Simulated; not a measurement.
{"formula": "Ba2Cu6As3", "space_group": "P-62m", "property": "relaxed structure and formation energy", "method": {"name": "r²SCAN", "program": "dft", "known_error": "On compounds other than oxides and halides in our tests, it missed measured formation enthalpies by 0.06 eV per atom and volumes by 1.6% on average. Its competing phases and elements may have used any of our builds. Put on one zero, their energies agreed within 0.13 meV per atom in nine of ten, but about one magnetic run in fifty ended in another state."}, "notes": ["A learned potential took the relaxation's first steps, and DFT finished it. No distortion of lower symmetry was looked for, except any that an order of spins or orbitals brings, so the crystal may be unstable against one.", "The hull is built from a list of measured and predicted phases of these elements, in the same method. Most of those were relaxed by a learned potential and then loosely by DFT, which in a few left the potential's cell as it was.", "In our tests the cohesive energies of 22 transition metals missed by 0.4 eV per atom on average, and a compound carries its elements' errors in proportion.", "The states at the Fermi level are averaged over about 0.1 eV.", "A label such as Cu1 counts that element's sites, in the structure's order.", "The formation energy is relative to bcc Ba, fcc Cu and black As (not its usual form).", "Our list of phases has no other structure of this formula, so none was compared."], "values": {"formation_energy_eV_per_atom": -0.482, "energy_above_hull_meV_per_atom": 48, "cohesive_energy_eV_per_atom": 3.76, "band_gap_eV": 0.0, "states_at_fermi_level_per_eV_per_atom": 0.16, "unenhanced_sommerfeld_coefficient_mJ_per_K2_per_mol_of_atoms": 0.39, "density_g_per_cm3": 6.24, "volume_Å3_per_atom": 21.32, "magnetic_order": "none", "dimensions_of_bonding": 3, "is_polar": false, "nearest_neighbours_Å": {"Cu–As": 2.38, "Ba–As": 3.38}, "neighbours": {"Ba": "6 As at 3.38 Å [BaAs₆ trigonal prism]", "Cu1": "2 As at 2.47 Å and 6 Cu (2 at 2.53 and 4 at 2.59 Å)", "Cu2": "2 As at 2.38 Å and 6 Cu (4 at 2.59 and 2 at 2.63 Å)", "As": "4 Cu (2 at 2.38 and 2 at 2.47 Å) and 4 Ba at 3.38 Å"}, "shortest_distances_of_other_pairs_Å": {"Ba–Cu": 3.43}, "lowest_mixture_of_other_formulas": [{"formula": "Ba2Cu3As4", "space_group": "Ibam", "share_of_atoms": 0.409, "formation_energy_eV_per_atom": -0.692, "structure_is_by_analogy": true}, {"formula": "Cu", "share_of_atoms": 0.318}, {"formula": "BaCuAs", "space_group": "P6_3/mmc", "share_of_atoms": 0.273, "formation_energy_eV_per_atom": -0.905, "structure_is_from": "the Materials Project"}], "energy_above_that_mixture_meV_per_atom": 48}, "structure": {"cell": {"a": 8.002, "c": 4.229}, "sites": [["Ba", "2c", "1/3", "2/3", 0], ["Cu", "3f", 0.1826, 0, 0], ["Cu", "3g", 0.8105, 0, 0.5], ["As", "3g", 0.3422, 0, 0.5]], "relaxed_in": "r²SCAN", "before_relaxation": {"source": "a calculated one from the Alexandria database", "space_group": "P-62m", "cell": {"a": 8.034, "c": 4.267}, "sites": [["Ba", "2c", "1/3", "2/3", 0], ["Cu", "3f", 0.1843, 0, 0], ["Cu", "3g", 0.8051, 0, 0.5], ["As", "3g", 0.3449, 0, 0.5]]}}, "notes_on_the_results": {"notes": ["Through its 6 As, Ba shares faces with 2 Ba, edges with 3 Ba, and corners with 6 Ba (Ba–As–Ba 136°). That count leaves out Cu.", "The relaxed crystal is itself among the listed phases, one from Alexandria.", "No lower state came from starting with parallel spins."]}, "run_times": {"relaxation_and_ground_state": ["The learned potential PET-MAD, first guess at the structure, which DFT may not use (11 atoms): 14 s on 4 vCPUs (AMD EPYC).", "r²SCAN single point, 5 runs (11 atoms): from 18 s (225 k-points, light settings) to 38 s (432 k-points) on 4 vCPUs (AMD EPYC), summing to 2.3 min.", "r²SCAN relaxation (11 atoms, 225 k-points, 5 steps): 12 s on 16 vCPUs (AMD EPYC).", "r²SCAN single point with band energies (11 atoms, 225 k-points, bands at 98 k-points): 17 s on 16 vCPUs (AMD EPYC).", "Together these used 18 vCPU-minutes."]}}